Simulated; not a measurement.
{"formula": "Ca3ZnGe5O14", "space_group": "P321", "property": "second-order optical susceptibility", "method": {"name": "r²SCAN perturbation theory to third order, for the electrons at low frequency with the ions held", "program": "The DFT code, with our own scripts for the figures over directions", "known_error": "In our tests on 17 crystals with gaps over 1.5 eV in r²SCAN, a main entry was typically 15% from the one measured with infrared light and at worst 3 times it, in NaNO₂, and small entries were far rougher."}, "notes": ["The response has local fields but no excitons, and keeps r²SCAN's own gap, which is about 3.3 eV on its k-mesh, though a mesh can miss the band edges.", "d is half of χ⁽²⁾, in Voigt's notation with x along a and z along c. Symmetry, and Kleinman's at low frequency, gives the entries that aren't listed, and all change sign in the inverted crystal.", "A powder's d is Kurtz and Perry's root mean square over orientations, which ignores phase matching. The largest d is a size, without its sign.", "Miller's ratio is the powder's d over the cube of the mean linear susceptibility.", "r²SCAN can make the gap of an oxide of Zn far too narrow and the electrons' response too large, as in our tests it made ZnO's d₃₃ three times what Zu et al. (arXiv:2304.14532) measured.", "The remaining notes are on the crystal's structure and ground state.", "The gap in r²SCAN is typically 20 to 30% too narrow, by our tests."], "values": {"powder_d_pm_per_V": 1.07, "largest_d_with_pump_and_harmonic_polarised_alike_pm_per_V": 1.55, "light_polarised_for_that_d": "along a", "d_pm_per_V": {"d11": -1.55}, "refractive_indices_for_light_polarised": {"across c": 1.831, "along c": 1.834}, "miller_ratio_pm_per_V": 0.082}, "structure": {"cell": {"a": 8.013, "c": 5.071}, "sites": [["Ca", "3e", 0.4138, 0, 0], ["Zn", "1a", 0, 0, 0], ["Ge", "2d", "1/3", "2/3", 0.5229], ["Ge", "3f", 0.7598, 0, 0.5], ["O", "2d", "1/3", "2/3", 0.1864], ["O", "6g", 0.0845, 0.2318, 0.258], ["O", "6g", 0.1434, 0.6797, 0.6848]], "relaxed_in": "r²SCAN", "starting_structure": "a calculated one from the Alexandria database"}, "ground_state": {"method": "r²SCAN", "program": "dft", "energy_above_hull_meV_per_atom": 25, "magnetic_order": "none"}, "run_times": {"this_property": ["r²SCAN DFPT Raman tensors and χ⁽²⁾ with their ground state (23 atoms, 12 k-points, 45-point k-mesh for the density and further k-points of its own for the field's response): 90 s on 16 vCPUs (Intel Xeon)."]}}